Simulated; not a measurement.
{"formula": "KRhF6", "space_group": "R-3", "property": "band gap and magnetic moments under pressure", "method": {"name": "r²SCAN, from cells of slightly less and more volume with the shape and atoms relaxed, at 0 K", "program": "dft", "known_error": "In our tests of r²SCAN on nine mostly stiff crystals without moments, the gap's dE/d ln V was on average 1.0 eV from the measured one and its dE/dP 7 meV per GPa, though a soft crystal's error per GPa can be many times that, and those tests say nothing of a magnet's slopes."}, "notes": ["The remaining notes are on the crystal's structure and ground state.", "r²SCAN can choose the wrong magnetic order, or give one to a crystal that really has none."], "caution": "Some of these results are doubtful; see the notes after them.", "values": {"gap_slope_with_pressure_meV_per_GPa": -14.2, "gap_slope_with_log_volume_eV": 0.29, "least_direct_gap_slope_with_log_volume_eV": 0.16, "log_moment_slope_with_log_volume": 0.06, "hydrostatic_bulk_modulus_GPa": 20.7}, "structure": {"cell": {"a": 7.405, "c": 7.244}, "sites": [["K", "3a", 0, 0, 0], ["Rh", "3b", 0, 0, 0.5], ["F", "18f", 0.0639, 0.2288, 0.651]], "relaxed_in": "r²SCAN", "starting_structure": "a calculated one from the Materials Project"}, "ground_state": {"method": "r²SCAN", "program": "dft", "energy_above_hull_meV_per_atom": 0, "band_gap_eV": 0.38, "magnetic_order": "antiferromagnetic"}, "notes_on_the_results": {"notes": ["With 1% less and more volume (steps of 0.01 in ln V), and the shape and atoms relaxed, in the same magnetic order, the pressure changes by +0.22 and −0.20 GPa, which is a bulk modulus of 20.7 GPa. Each 1% of volume changes a by 0.33% and c by 0.35%.", "The r²SCAN gap changes by −3 meV when squeezed and by +3 meV when stretched, so dE/d ln V is 0.29 eV and dE/dP is −14.2 meV per GPa.", "The least direct gap changes by −1 meV when squeezed and by +2 meV when stretched, so its dE/d ln V is 0.16 eV and its dE/dP is −7.7 meV per GPa.", "The integral of the spin density's size, which is 0.26 μB per atom, changes by −0.06% when squeezed and by +0.06% when stretched, so d ln m/d ln V is 0.06.", "A slope of under 1 eV in the volume is within the method's error, so even its sign is unsure.", "The remaining notes are on the crystal's structure and ground state.", "In its magnetic order, a distortion strains the crystal by up to 1.1% and shifts atoms by up to 0.03 Å, which is averaged out in the structure that is given.", "Without a U, the gap in r²SCAN of a compound with moments on an open d shell can be several times too narrow.", "The ground state leaves out spin–orbit coupling, which is strong on Rh, and can change or remove the moments, and with them the order and any gap."]}, "run_times": {"this_property": ["r²SCAN relaxation in a fixed cell, 11 runs (16 atoms, 180 k-points, spin-polarised): from 22 s (1 step) to 64 s (6 steps) on 16 vCPUs (AMD EPYC), summing to 7.4 min.", "r²SCAN single point with band energies, 3 runs (16 atoms, 180 k-points, bands at 66 k-points, spin-polarised): 22 to 25 s each on 16 vCPUs (AMD EPYC), summing to 71 s.", "Together these used 2.3 vCPU-hours."]}}